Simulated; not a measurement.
{"formula": "KAgSn2Br6", "space_group": "P1", "property": "effective masses", "method": {"name": "r²SCAN+rVV10 without spin–orbit coupling or phonons, as the bare bands' conductivity masses, averaged over each edge's carriers at 300 K", "program": "The DFT code and BoltzTraP2 26.3.1", "known_error": "In our tests against HSE06 with spin–orbit coupling, r²SCAN's mean masses were 8% off for the electrons of 12 semiconductors and 13% off for the holes of nine, which were mostly too light."}, "notes": ["A carrier's mass is the harmonic mean over directions.", "The distance to the next band is the least at one k-point, among the states within 0.1 eV of the edge.", "Spin–orbit coupling on its heavy atoms can change the masses markedly.", "Coordinates of k are in the reciprocal axes of the conventional cell.", "The remaining notes are on the crystal's structure and ground state.", "r²SCAN+rVV10 puts Cu's and Ag's filled d levels too high, so such a compound's gap is typically 1 to 2 eV too narrow, and can close.", "With spin–orbit coupling a gap in r²SCAN+rVV10 is usually too narrow, so it needn't be nearer the real one than the gap without."], "caution": "The crystal's structure or ground state is in some doubt; see the notes after the results.", "structure": {"cell": {"a": 6.613, "b": 7.854, "c": 6.913, "alpha": 74.48, "beta": 70.36, "gamma": 71.61}, "sites": [["K", "1a", 0, 0, 0], ["Ag", "1a", 0.4326, 0.5016, 0.6067], ["Sn", "1a", 0.2368, 0.2973, 0.2546], ["Sn", "1a", 0.7521, 0.7703, 0.6563], ["Br", "1a", 0.01, 0.4252, 0.7564], ["Br", "1a", 0.1422, 0.8851, 0.5045], ["Br", "1a", 0.3685, 0.599, 0.9887], ["Br", "1a", 0.6092, 0.2123, 0.3832], ["Br", "1a", 0.4803, 0.1009, 0.951], ["Br", "1a", 0.7552, 0.6712, 0.3072]], "relaxed_in": "r²SCAN+rVV10", "starting_structure": "a calculated one from the Alexandria database"}, "values": {"electron_mass_mₑ": 0.77, "electron_masses_by_direction_mₑ": {"at 5° from [11−1]": 0.37, "at 10° from [101]": 1.2, "at 18° from [1−1−1]": 2.9}, "electron_density_of_states_mass_mₑ": 1.5, "effective_density_of_conduction_states_at_300_K_per_cm3": 4.7e+19, "conduction_bottom_at": "zone-boundary point k = (0.5, 0, 0.5)", "distance_to_the_next_conduction_band_eV": 0.1, "hole_mass_mₑ": 1.4, "hole_masses_by_direction_mₑ": {"at 20° from [11−1]": 0.8, "at 20° from [1−1−1]": 1.4, "at 19° from [101]": 9.4}, "hole_density_of_states_mass_mₑ": 2.2, "effective_density_of_valence_states_at_300_K_per_cm3": 8.4e+19, "valence_top_at": "zone-boundary point k = (0.5, 0, 0.5)", "distance_to_the_next_valence_band_eV": 0.3}, "ground_state": {"method": "r²SCAN+rVV10", "program": "dft", "energy_above_hull_meV_per_atom": 52, "magnetic_order": "none"}, "notes_on_the_results": {"notes": ["The remaining notes are on the crystal's structure and ground state.", "The crystal's relaxation moved far from the starting structure."]}, "run_times": {"this_property": ["r²SCAN+rVV10 single point with band energies, 5 runs (10 atoms, 36 k-points): from 18 s (bands at 106 k-points) to 33 s (bands at 320 k-points) on 16 vCPUs (Intel Xeon), summing to 1.9 min.", "r²SCAN+rVV10 single point with band energies (10 atoms, 36 k-points, bands at 1 k-point): 19 s on 4 vCPUs (Intel Xeon).", "BoltzTraP2, band interpolation and Boltzmann transport (10 atoms, 4 bands, 633 irreducible k-points): 9 s on 4 vCPUs (AMD EPYC).", "Together these used 33 vCPU-minutes."]}}